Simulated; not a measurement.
{"formula": "Sc3Mg4Al", "space_group": "Immm", "property": "phonon-limited electrical resistivity", "method": {"name": "Harmonic phonons and their coupling to the electrons by linear response in r²SCAN, without spin–orbit coupling, and then the Boltzmann equation, whose result our own script scales to the converged plasma energy", "program": "dft", "known_error": "In our tests it gave 0.35 to 1.6 times the measured resistivities of 37 compounds, and typically 0.85 times."}, "notes": ["The mesh of phonons stands for a supercell 15 Å wide. The electrons' smearing of 0.4 eV, with which the phonons were calculated, can hide a weak charge-density wave. For the sums over the Fermi surface, the phonons and their coupling were interpolated onto a much denser mesh.", "The resistivity that is given without an axis is the inverse of the conductivity's mean over directions, the mean free path is a mean too, and the plasma energy a root mean square.", "In our tests on 20 superconductors, λ in r²SCAN was typically 1.5 times the value inferred from experiment."], "caution": "Some of these results are doubtful; see the notes after them.", "structure": {"cell": {"a": 3.511, "b": 4.993, "c": 20.055}, "sites": [["Sc", "2a", 0, 0, 0], ["Sc", "4j", 0.5, 0, 0.3854], ["Mg", "4i", 0, 0, 0.2524], ["Mg", "4j", 0.5, 0, 0.1295], ["Al", "2c", 0.5, 0.5, 0]], "relaxed_in": "r²SCAN", "starting_structure": "a calculated one from the Alexandria database"}, "values": {"resistivity_300K_microohm_cm": 28, "resistivity_by_axis_300K_microohm_cm": {"a": 24, "b": 25, "c": 39}, "resistivity_rise_300K_percent_per_K": 0.37, "resistivity_77K_microohm_cm": 4.0, "resistivity_of_8nm_wire_along_best_of_three_axes_300K_microohm_cm": 41, "current_weighted_mean_free_path_300K_nm": 7.2, "drude_lifetime_300K_fs": 16, "electronic_thermal_conductivity_by_wiedemann_franz_300K_W_per_m_K": 26, "plasma_energy_eV": 3.3, "plasma_energy_by_axis_eV": {"a": 3.6, "b": 3.4, "c": 2.8}, "root_mean_square_fermi_speed_1e6_m_per_s": 0.37, "states_of_both_spins_at_fermi_level_per_eV_per_atom": 0.68, "electron_phonon_coupling_lambda": 0.26, "transport_electron_phonon_coupling": 0.27, "phonon_energy_below_which_half_of_the_transport_coupling_lies_meV": 18, "phonon_energy_below_which_half_of_the_resistivity_at_77K_lies_meV": 14}, "ground_state": {"method": "r²SCAN", "program": "dft", "energy_above_hull_meV_per_atom": 29, "magnetic_order": "none"}, "notes_on_the_results": {"notes": ["In μΩ cm, the resistivity is 1207 times the transport coupling, λ_tr, over the square of the plasma energy in eV, times 0.94 for how fully 300 K excites the phonons, and times 0.99 for the rest: the current favours the states that scatter least, and the bands change within kT of the Fermi level. The rise with temperature and the value at 77 K are by Ziman's formula, which at 77 K lay 10 to 80% above the full Boltzmann equation in our tests.", "The wire is a square one along a, the best of three directions at right angles, whose walls scatter every electron diffusely. Wires in other directions may differ: in our two tests on cubic metals, they gave up to 7% more in NiAl, and about twice as much in ReO₃.", "The mean free path isn't scaled to the converged plasma energy, and its convergence with the mesh for the Fermi surface wasn't checked. With an eighth of the points on the mesh for the Fermi surface, the resistivity comes out within 1%, and the wire's differs by under 1%. The full mesh's density of states is within 3% of the converged one. The phonons' own mesh wasn't refined. The phonons were calculated directly at none of the wavevectors that would double the primitive cell, so an instability there could be missed."]}, "run_times": {"this_property": ["r²SCAN single point, 2 runs (8 atoms): 4 s (64 k-points) and 19 s (512 k-points) on 4 vCPUs.", "r²SCAN relaxation (8 atoms, 288 k-points, 2 steps): 8 s on 16 vCPUs (Intel Xeon).", "r²SCAN DFPT electron–phonon coupling with its ground state, Boltzmann resistivity and Eliashberg equations (8 atoms, 120 k-points, 15-point q-mesh, 3,240-point fine k- and q-mesh): 16 min on 60 vCPUs (Intel Xeon).", "Together these used 17 vCPU-hours."]}}